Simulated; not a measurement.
{"formula": "FeNiSi", "space_group": "P6_3/mmc", "property": "band gap", "method": {"name": "HSE06, without phonons or spin–orbit coupling", "program": "dft", "known_error": "In our tests HSE06 closed several narrow gaps, of up to 0.3 eV, and an optical one of 0.75 eV. A zero can also be false where the real crystal has a lower symmetry."}, "notes": ["The remaining notes are on the crystal's structure and ground state.", "r²SCAN puts the magnetic metals Cr, Fe and Co too low in energy beside many of their compounds, so one that has been made can seem unstable, most of all where that element is among its competing phases.", "r²SCAN can give a metal moments that are too large, or that the real one lacks, and can choose the wrong order."], "caution": "The crystal's structure or ground state is in some doubt; see the notes after the results.", "structure": {"cell": {"a": 3.952, "c": 4.952}, "sites": [["Fe", "2a", 0, 0, 0], ["Ni", "2c", "1/3", "2/3", 0.25], ["Si", "2d", "1/3", "2/3", 0.75]], "relaxed_in": "r²SCAN", "starting_structure": "a calculated one from the Open Quantum Materials Database"}, "values": {"band_gap_eV": 0.0}, "ground_state": {"method": "r²SCAN", "program": "dft", "energy_above_hull_meV_per_atom": 41, "band_gap_eV": 0.0, "magnetic_order": "antiferromagnetic"}, "notes_on_the_results": {"notes": ["The remaining notes are on the crystal's structure and ground state.", "Another structure of this formula, one from the Materials Project in space group Pnma, lies 9 meV per atom below the crystal.", "In its magnetic order, a distortion strains the crystal by up to 1.9% and shifts atoms by up to 0.05 Å, which is averaged out in the structure that is given."]}, "run_times": {"this_property": ["HSE06 single point with band energies (12 atoms, 120 k-points, bands at 10 k-points, spin-polarised): 34 s on 16 vCPUs (AMD EPYC).", "HSE06 single point (12 atoms, 120 k-points, spin-polarised): 24 s on 16 vCPUs (AMD EPYC).", "Together these used 15 vCPU-minutes."]}}